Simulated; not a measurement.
{"formula": "Ta14AuS2", "space_group": "R-3", "property": "surface energy and work function", "of": {"face": "(0 0 0 1)", "termination": "Ta3S, with Ta at 0.69 Å beneath it as cut"}, "method": {"name": "r²SCAN on a slab", "program": "dft", "known_error": "In our r²SCAN tests, work functions were 0.2 eV too low on average and up to 0.7 (37 faces of 16 crystals), and five elements' mean surface energies within 21% of measurement; compounds' are untested."}, "notes": ["The surface stress is rough: in our test on one face of a metal, it went from 0.8 to 1.9 N/m with the mesh and the thickness.", "The cut breaks 45.9 Ta–Ta (2.95 to 3.48 Å) and 12.5 Ta–S (2.47 Å) bonds per nm², for the two new faces together.", "The slab is bare and stoichiometric. A learned potential (PET-OMat) chose its cut and starting positions, from which r²SCAN relaxed it. A reconstruction may have been missed, and no other thickness was tried.", "The values leave out spin–orbit coupling."], "structure": {"cell": {"a": 7.437, "c": 18.39}, "sites": [["Ta", "6c", 0, 0, 0.4198], ["Ta", "18f", 0.0057, 0.2598, 0.7046], ["Ta", "18f", 0.0337, 0.7639, 0.1249], ["Au", "3a", 0, 0, 0], ["S", "6c", 0, 0, 0.2111]], "relaxed_in": "r²SCAN", "starting_structure": "a calculated one from the Materials Cloud three-dimensional crystals database, as copied in the data set Massive Atomic Diversity", "slab": {"atoms": 34, "thickness_A": 12.3, "surface_cell": {"a": 7.44, "b": 7.44, "gamma": 120.0}}}, "values": {"surface_energy_J_per_m2": 2.5, "work_function_eV": 3.89, "tensile_surface_stress_averaged_over_directions_N_per_m": 3.3, "outer_atoms_move_out_from_slab_middle_A": {"S": 0.25, "Ta": -0.2}}, "ground_state": {"method": "r²SCAN", "program": "dft", "energy_above_hull_meV_per_atom": 3, "magnetic_order": "none"}, "run_times": {"this_property": ["The learned potential PET-OMat, first guess at the structure, which DFT may not use (17 atoms): 12 s on 4 vCPUs (AMD EPYC).", "The learned potential PET-OMat, screening and relaxations of candidate slabs, 5 runs: from 58 s (at most 112 atoms, 1 face) to 4.5 min (at most 112 atoms, 15 faces) on 16 vCPUs (AMD EPYC), summing to 10 min.", "r²SCAN relaxation in a fixed cell, 6 runs (cell with vacuum): from 40 s (34 atoms, 25 k-points, 5 steps) to 5.2 min (68 atoms, 15 k-points, 8 steps) on 16 vCPUs (Intel Xeon), summing to 14 min.", "r²SCAN single point, 10 runs: from 32 s (34 atoms, 64 k-points, cell with vacuum) to 4.4 min (68 atoms, 40 k-points, cell with vacuum) on 16 vCPUs, summing to 21 min.", "Together these used 12 vCPU-hours.", "These runs were for 6 cuts of its faces together."]}}